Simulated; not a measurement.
{"series": "The ions of CoOClₙ, in the gas", "what_changes": "the number of Cl ligands, n", "about": "These values are gathered from the members' own records, and the series may have further members that aren't given here. A pair of members is compared in the methods that have both. The methods disagree on it if two put it in opposite orders, each by more than any stated margin, and it's otherwise too close to tell if one is within that margin. Signs are counted likewise. A percentage is null where the mean size is within the margin. Agreement between methods doesn't show that they're right.", "quantities": [{"quantity": "the vertical ionisation energy, in eV", "methods_and_checks": ["Single points in PySCF, in a triple-zeta basis with diffuse functions (quadruple zeta for CCSD(T)), on ωB97X-D3(BJ) structures, with a shared spin–orbit shift and, unless the value is vertical, zero-point energy. A member may never have been made. The check that follows covers only the members that are marked as within it. On 24 measured vertical ionisation energies of transition metals' compounds (d⁰ and d¹⁰ halides and oxides, metallocenes and two carbonyls), ωB97M-V is off by a mean of 0.22 eV (2.3%), which passes the limit of 5% that was set beforehand, as do its trends."], "members": [{"member": "CoO", "note": "In the reference determinant of B2GP-PLYP-D3(BJ), CoO is a mixture of spins (⟨S²⟩ is 4.24, against 3.75 for a pure quartet), which makes B2GP-PLYP-D3(BJ) less sure.", "ωB97M-V": 8.7, "PBE0-D3(BJ)": 8.59, "r²SCAN-D4": 8.66, "B2GP-PLYP-D3(BJ)": 8.07, "CCSD(T)": 8.69}, {"member": "CoOCl", "note": "The double hybrid lies 0.81 eV outside the other functionals' range for this value. Either side may be wrong, as where one determinant describes a species badly. In ωB97M-V, CoOCl⁺ at the neutral's structure is a mixture of spins (⟨S²⟩ is 4.58, against 3.75 for a pure quartet), and no energy is corrected for that.", "ωB97M-V": 11.26, "PBE0-D3(BJ)": 11.14, "r²SCAN-D4": 10.9, "B2GP-PLYP-D3(BJ)": 12.07, "CCSD(T)": 11.36}, {"member": "CoOCl2", "note": "In the reference determinant of B2GP-PLYP-D3(BJ), CoOCl2⁺ at the neutral's structure is a mixture of spins (⟨S²⟩ is 6.60, against 6.00 for a pure quintet), which makes B2GP-PLYP-D3(BJ) less sure.", "ωB97M-V": 11.61, "PBE0-D3(BJ)": 11.33, "r²SCAN-D4": 11.2, "B2GP-PLYP-D3(BJ)": 11.67, "CCSD(T)": 11.6}], "agreement": {"margin": 0.05, "all methods": {"on_each_member's_sign": {"agree": 3, "disagree": 0}, "on_each_pair's_order": {"agree": 2, "disagree": 1}}, "PBE0-D3(BJ) against ωB97M-V": {"on_each_member's_sign": {"agree": 3, "disagree": 0}, "on_each_pair's_order": {"agree": 3, "disagree": 0}, "mean_difference": -0.17, "mean_absolute_difference_as_percent_of_the_mean_size": 1.6, "mean_absolute_difference_in_changes_between_members_as_percent_of_their_mean_size": 5.8}, "r²SCAN-D4 against ωB97M-V": {"on_each_member's_sign": {"agree": 3, "disagree": 0}, "on_each_pair's_order": {"agree": 3, "disagree": 0}, "mean_difference": -0.27, "mean_absolute_difference_as_percent_of_the_mean_size": 2.6, "mean_absolute_difference_in_changes_between_members_as_percent_of_their_mean_size": 12.7}, "B2GP-PLYP-D3(BJ) against ωB97M-V": {"on_each_member's_sign": {"agree": 3, "disagree": 0}, "on_each_pair's_order": {"agree": 2, "disagree": 1}, "mean_difference": 0.08, "mean_absolute_difference_as_percent_of_the_mean_size": 4.8, "mean_absolute_difference_in_changes_between_members_as_percent_of_their_mean_size": 49.5}, "CCSD(T) against ωB97M-V": {"on_each_member's_sign": {"agree": 3, "disagree": 0}, "on_each_pair's_order": {"agree": 3, "disagree": 0}, "mean_difference": 0.0267, "mean_absolute_difference_as_percent_of_the_mean_size": 0.4, "mean_absolute_difference_in_changes_between_members_as_percent_of_their_mean_size": 3.8}}}, {"quantity": "the adiabatic ionisation energy, in eV", "methods_and_checks": ["Single points in PySCF, in a triple-zeta basis with diffuse functions (quadruple zeta for CCSD(T)), on ωB97X-D3(BJ) structures, with a shared spin–orbit shift and, unless the value is vertical, zero-point energy. A member may never have been made. Each ion has the lowest form that any start reached. Other isomers weren't searched for, and may lie lower. The check that follows covers only the members that are marked as within it. On 23 measured adiabatic ionisation energies of transition metals' compounds (small oxides, carbonyls, Cp compounds and three monofluorides), ωB97M-V is off by a mean of 0.22 eV (2.9%), which passes the limit of 5% that was set beforehand, as do its trends."], "members": [{"member": "CoO", "note": "In the reference determinant of B2GP-PLYP-D3(BJ), CoO is a mixture of spins (⟨S²⟩ is 4.24, against 3.75 for a pure quartet), which makes B2GP-PLYP-D3(BJ) less sure.", "ωB97M-V": 8.7, "PBE0-D3(BJ)": 8.59, "r²SCAN-D4": 8.66, "B2GP-PLYP-D3(BJ)": 8.08, "CCSD(T)": 8.69}, {"member": "CoOCl", "note": "The methods disagree on the spin of CoOCl⁺: the sextet is lower in B2GP-PLYP-D3(BJ), by up to 0.60 eV. The relaxed CoOCl⁺ is taken as the quartet in every method. The methods disagree on the spin of CoOCl⁺: the doublet is lower in B2GP-PLYP-D3(BJ), by up to 0.15 eV. The relaxed CoOCl⁺ is taken as the quartet in every method. Its own record has more doubts.", "ωB97M-V": 11.15, "PBE0-D3(BJ)": 11.02, "r²SCAN-D4": 10.56, "CCSD(T)": 10.93}, {"member": "CoOCl2", "note": "CoOCl2⁺ has 1 new Cl–Cl contact at a bonding distance (2.00 Å). So this value isn't comparable with an intact ion's. ωB97M-V is 0.39 eV from CCSD(T) for this value, so the main value is unsure. In r²SCAN-D4 the adiabatic ionisation energy is above the vertical one, by up to 0.13 eV in electronic energy, which a method's own lowest structures and states couldn't give. These are single points on ωB97X-D3(BJ)'s, so at least one of the two values is poor there.", "ωB97M-V": 10.38, "PBE0-D3(BJ)": 10.57, "r²SCAN-D4": 11.3, "B2GP-PLYP-D3(BJ)": 9.79, "CCSD(T)": 10.77}]}, {"quantity": "the adiabatic electron affinity, in eV", "methods_and_checks": ["Single points in PySCF, in a triple-zeta basis with diffuse functions (quadruple zeta for CCSD(T)), on ωB97X-D3(BJ) structures, with a shared spin–orbit shift and, unless the value is vertical, zero-point energy. A member may never have been made. Each ion has the lowest form that any start reached. Other isomers weren't searched for, and may lie lower. The check that follows covers only the members that are marked as within it. On 36 measured adiabatic electron affinities of transition metals' compounds (mostly oxides and carbonyls, with only two halides), ωB97M-V is off by a mean of 0.20 eV (9.8%), which passes the limit of 12% that was set beforehand, as do its trends."], "members": [{"member": "CoO", "note": "In the reference determinant of B2GP-PLYP-D3(BJ), CoO is a mixture of spins (⟨S²⟩ is 4.24, against 3.75 for a pure quartet), which makes B2GP-PLYP-D3(BJ) less sure. The triplet of CoO⁻ lies too close to its quintet to be sure of its spin.", "ωB97M-V": 1.51, "PBE0-D3(BJ)": 1.56, "r²SCAN-D4": 1.58, "B2GP-PLYP-D3(BJ)": 1.95, "CCSD(T)": 1.56}, {"member": "CoOCl", "ωB97M-V": 2.94, "PBE0-D3(BJ)": 2.69, "r²SCAN-D4": 2.62, "B2GP-PLYP-D3(BJ)": 2.53, "CCSD(T)": 2.8}, {"member": "CoOCl2", "note": "The double hybrid lies 0.66 eV outside the other functionals' range for this value. Either side may be wrong, as where one determinant describes a species badly.", "ωB97M-V": 4.72, "PBE0-D3(BJ)": 4.44, "r²SCAN-D4": 3.93, "B2GP-PLYP-D3(BJ)": 5.38, "CCSD(T)": 4.47}], "agreement": {"margin": 0.05, "all methods": {"on_each_member's_sign": {"agree": 3, "disagree": 0}, "on_each_pair's_order": {"agree": 3, "disagree": 0}}, "PBE0-D3(BJ) against ωB97M-V": {"on_each_member's_sign": {"agree": 3, "disagree": 0}, "on_each_pair's_order": {"agree": 3, "disagree": 0}, "mean_difference": -0.16, "mean_absolute_difference_as_percent_of_the_mean_size": 6.3, "mean_absolute_difference_in_changes_between_members_as_percent_of_their_mean_size": 10.3}, "r²SCAN-D4 against ωB97M-V": {"on_each_member's_sign": {"agree": 3, "disagree": 0}, "on_each_pair's_order": {"agree": 3, "disagree": 0}, "mean_difference": -0.347, "mean_absolute_difference_as_percent_of_the_mean_size": 12.9, "mean_absolute_difference_in_changes_between_members_as_percent_of_their_mean_size": 26.8}, "B2GP-PLYP-D3(BJ) against ωB97M-V": {"on_each_member's_sign": {"agree": 3, "disagree": 0}, "on_each_pair's_order": {"agree": 3, "disagree": 0}, "mean_difference": 0.23, "mean_absolute_difference_as_percent_of_the_mean_size": 16.5, "mean_absolute_difference_in_changes_between_members_as_percent_of_their_mean_size": 33.3}, "CCSD(T) against ωB97M-V": {"on_each_member's_sign": {"agree": 3, "disagree": 0}, "on_each_pair's_order": {"agree": 3, "disagree": 0}, "mean_difference": -0.113, "mean_absolute_difference_as_percent_of_the_mean_size": 4.8, "mean_absolute_difference_in_changes_between_members_as_percent_of_their_mean_size": 9.3}}}, {"quantity": "the peak of the total cross section for ionisation by electrons, in Å²", "methods_and_checks": ["The binary-encounter-Bethe (BEB) model, on PySCF's Hartree–Fock orbitals with its threshold moved to DFT's ionisation energy, or on G₀W₀'s levels from ωB97X-D3(BJ). Both have core potentials beyond Ne. On 1 measured peak cross section of a transition metal's compound, BEB on Hartree–Fock's levels is off by 0.30 Å² (2.0%), but that is too few to judge."], "members": [{"member": "CoO", "note": "In the reference determinant of B2GP-PLYP-D3(BJ), CoO is a mixture of spins (⟨S²⟩ is 4.24, against 3.75 for a pure quartet), which makes B2GP-PLYP-D3(BJ) less sure.", "BEB on Hartree–Fock's levels": 5.41, "BEB on G₀W₀'s levels": 5.91}, {"member": "CoOCl", "BEB on Hartree–Fock's levels": 7.12, "BEB on G₀W₀'s levels": 8.05}, {"member": "CoOCl2", "BEB on Hartree–Fock's levels": 9.4, "BEB on G₀W₀'s levels": 10.7}], "agreement": {"BEB on G₀W₀'s levels against BEB on Hartree–Fock's levels": {"on_each_member's_sign": {"agree": 3, "disagree": 0}, "on_each_pair's_order": {"agree": 3, "disagree": 0}, "mean_difference": 0.91, "mean_absolute_difference_as_percent_of_the_mean_size": 12.4, "mean_absolute_difference_in_changes_between_members_as_percent_of_their_mean_size": 20.1}}}, {"quantity": "the mean static electronic polarisability, in Å³", "methods_and_checks": ["ωB97M-V without its VV10 term, in PySCF, with all electrons in x2c-TZVPPall and diffuse functions. The polarisability is the electronic part alone, from the dipole in small static fields. The check that follows covers only the members that are marked as within it. On 16 measured polarisabilities (of hydrides, halides, three metallocenes and OsO4), ωB97M-V is off by a mean of 0.31 Å³ (3.6%), which passes the limit of 6% that was set beforehand, as do its trends."], "members": [{"member": "CoO", "note": "In the reference determinant of B2GP-PLYP-D3(BJ), CoO is a mixture of spins (⟨S²⟩ is 4.24, against 3.75 for a pure quartet), which makes B2GP-PLYP-D3(BJ) less sure.", "ωB97M-V": 6.81}, {"member": "CoOCl", "ωB97M-V": 7.03}, {"member": "CoOCl2", "ωB97M-V": 9.97}]}]}